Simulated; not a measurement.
{"material": "amorphous SiO₂/largely crystalline HfO₂ with an oxide layer of 75% Be and 25% Y", "family": "dipole layers between amorphous silica and largely crystalline hafnia", "design": {"dopant": "Be", "codopant": "Y", "share": 25}, "added_cations_1e14_per_cm2": {"Be": 5.44, "Y": 1.81}, "method": "Learned potentials made this structure. NEP89 quenched the two films, and PET-MAD relaxed them, and then, with every mass set to 25 u, melted the middle of the stack at 5000 K, held it at 3200 K for 4.5 ps, cooled it to 1400 K in 9 ps and then to 100 K, and relaxed it. r²SCAN at 500 eV (PAW, Γ point, dipole correction) then relaxed it for up to 12 steps, towards 0.12 eV/Å. Atoms tagged 0 stayed where the potentials put them, and those tagged 2 moved as one body. The undoped stacks' and crystalline oxides' values were calculated beforehand in the DFT code, with the same PAW files. A threshold shift is the vacuum step of a blank, which is the same stack with a layer of HfO₂, less this stack's.", "check_against_measurements": "This method missed its check: for six elements, differences between mean shifts were 0.32 V off, where 0.25 was allowed and predicting no change gives 0.44. That supports a large change's direction, and not its size. The other quantities are unchecked. No measured shift was compared for Be. Measured with Y alone, in other stacks: −0.14 V for 0.1 nm of its oxide, and −0.22 V for 0.7 nm (Zheng et al., IEEE Transactions on Electron Devices, 2022).", "limits": "There is no silicon channel, gate metal or fixed charge, and the layer was put at the interface by hand. The potentials have no explicit long-range electrostatics. PET-MAD's energies favour large dipoles more than r²SCAN's do, so it probably exaggerates differences between layers. The slab's free faces can set its gap. The melt's height is fixed by an assumed volume for each oxide, which the added thickness mostly repeats.", "note": "This is one small glass. Its step scatters from glass to glass by 0.6 to 1.2 V, depending on the layer, so only the mean of many is a prediction. A state's shares are as the DFT code divides it among the atoms, and another division would give other shares.", "zero_of_the_shifts": "The blank only adds HfO₂ to HfO₂, which should shift nothing, yet its vacuum step lies 0.26 ± 0.05 V from that of the stack with no layer, for an unknown cause. So the zero of these shifts is unsure by about that much, and those from the blank were mostly more negative than the measured ones. This layer's mean shift is negative from the blank and positive from the stack with no layer, so the calculation doesn't show which way it moves a threshold.", "threshold_shift_of_all_cells_V": {"mean": -0.084, "standard_error": 0.073, "cells": 128, "mean_from_the_stack_with_no_layer": 0.18}, "r2SCAN": {"vacuum_step_hafnia_less_silica_eV": -0.954, "slab_gap_eV": 4.365, "highest_filled_state_shares": {"O": 0.95, "Si": 0.0, "Hf": 0.04, "Y": 0.0, "Be": 0.01}, "lowest_empty_state_shares": {"O": 0.39, "Si": 0.0, "Hf": 0.5, "Y": 0.11, "Be": 0.0}, "threshold_shift_V": -0.442, "largest_force_left_eV_per_angstrom": 0.09, "dopants": {"Be": {"effective_coordination_number": 3.12, "oxygen_bond_angstrom": 1.56, "share_of_its_oxygens_on_Si": 0.53, "share_of_its_oxygens_on_Hf": 0.63}, "Y": {"effective_coordination_number": 4.53, "oxygen_bond_angstrom": 2.249, "share_of_its_oxygens_on_Si": 0.4, "share_of_its_oxygens_on_Hf": 0.7}}, "Si_O_Si_bridges": 40, "oxygens_on_one_Si": 16, "O_O_bonds": 0}, "structure_from_the_learned_potentials": {"cell_angstrom": [10.5, 10.5, 28.0], "elements": "O O Si O Si O O O O O Si Si O O O O O O O Si O O Si O O O O O Si O O O O Si O Si O Si O O Si O O O Si O O O Si O Si Si Si Si Si O O O O O O O O O Si Si Si Si O Si O Si O O O Hf O O O O O O O Hf Hf O O O O O Hf Hf O O O O O O Hf Hf O O Hf O Hf O O Hf Hf O Hf Hf O O Hf O Hf O O Hf O O O O O O Hf O Hf O O Hf O O O Hf O Hf Hf O O Hf Hf O Y O Y O O O Be O O Be Be O O Be Be O Be", "tags": "11101100100001111100010011001010101110101001101101000000001100000111111121221212111222211121221111211111122112211222122221212222112211121122211211111111111111111", "positions_angstrom": [[3.421, 3.592, 11.863], [10.428, 4.852, 9.725], [1.501, 0.666, 9.406], [2.556, 7.418, 8.719], [10.218, 1.578, 11.285], [4.956, 1.472, 12.318], [2.048, 0.667, 7.892], [3.734, 3.728, 5.958], [4.093, 6.406, 14.552], [0.396, 8.59, 7.674], [4.088, 7.032, 8.369], [5.14, 9.681, 6.84], [4.251, 5.845, 7.281], [0.013, 0.22, 12.081], [4.407, 9.976, 10.641], [6.016, 10.477, 16.993], [0.226, 7.428, 10.002], [8.61, 6.262, 11.072], [7.866, 5.01, 7.569], [4.957, 4.532, 6.643], [5.914, 10.472, 8.041], [8.34, 10.449, 9.116], [1.022, 4.642, 8.532], [4.654, 8.32, 7.579], [6.514, 1.034, 10.316], [6.598, 8.783, 10.237], [7.579, 8.41, 7.87], [7.849, 2.363, 8.309], [0.125, 3.405, 13.668], [9.134, 9.117, 5.798], [8.663, 1.988, 11.005], [1.551, 3.405, 7.62], [7.008, 4.284, 9.921], [1.189, 8.236, 9.022], [7.53, 1.553, 15.24], [10.192, 6.123, 10.78], [3.211, 8.783, 14.031], [7.139, 3.821, 8.389], [0.368, 6.164, 12.243], [9.204, 5.132, 5.426], [3.075, 3.1, 10.346], [6.347, 9.361, 5.764], [3.873, 10.435, 6.166], [2.402, 4.382, 9.575], [4.486, 7.857, 13.85], [7.524, 7.031, 5.683], [7.99, 8.073, 16.11], [2.249, 1.672, 10.451], [2.306, 0.413, 6.308], [1.559, 9.602, 9.825], [7.704, 5.474, 6.021], [7.001, 9.549, 8.864], [0.225, 5.644, 5.814], [2.143, 3.384, 6.078], [7.676, 8.526, 6.245], [5.615, 3.677, 7.86], [6.231, 4.824, 5.614], [2.024, 1.841, 5.575], [4.731, 7.129, 9.86], [0.052, 1.351, 9.66], [0.423, 7.21, 5.358], [0.58, 5.734, 7.408], [1.295, 9.807, 5.643], [1.266, 4.502, 5.249], [0.193, 8.676, 6.083], [5.107, 8.465, 10.784], [8.719, 6.654, 15.676], [7.94, 1.418, 9.666], [9.668, 7.048, 14.408], [4.993, 1.042, 10.737], [4.431, 2.308, 9.841], [3.96, 2.546, 13.0], [9.148, 6.924, 20.916], [0.486, 3.068, 18.294], [7.398, 9.676, 22.689], [5.651, 8.387, 22.31], [4.058, 0.25, 18.975], [2.153, 4.404, 20.726], [7.487, 8.378, 18.905], [3.902, 1.994, 22.748], [1.202, 10.029, 15.029], [4.711, 3.455, 14.178], [10.296, 2.048, 14.613], [9.155, 3.145, 22.314], [0.4, 0.56, 21.215], [5.656, 4.395, 20.729], [0.404, 1.994, 22.743], [8.775, 10.428, 16.912], [2.342, 5.484, 16.865], [5.854, 2.622, 17.308], [9.149, 8.388, 22.308], [9.178, 9.37, 18.659], [3.896, 9.678, 22.684], [7.4, 7.236, 22.736], [2.672, 8.547, 16.736], [1.913, 0.869, 17.504], [3.897, 5.62, 19.03], [9.401, 5.893, 16.897], [7.4, 5.804, 21.21], [7.596, 1.482, 17.448], [5.593, 7.636, 17.126], [2.694, 1.763, 13.59], [5.702, 9.165, 18.648], [7.469, 0.53, 19.159], [4.084, 1.436, 17.357], [3.897, 7.238, 22.736], [3.9, 4.433, 22.682], [2.076, 4.291, 18.557], [1.824, 1.402, 15.281], [0.396, 9.679, 22.68], [3.899, 5.807, 21.21], [3.757, 6.96, 17.366], [7.322, 5.15, 18.975], [7.404, 1.992, 22.751], [3.901, 0.56, 21.222], [0.402, 4.434, 22.677], [7.27, 9.801, 15.391], [5.654, 9.646, 20.731], [2.151, 6.926, 20.912], [5.655, 3.142, 22.316], [2.153, 1.674, 20.928], [1.492, 4.067, 14.302], [5.65, 6.92, 20.919], [0.212, 0.413, 19.14], [2.148, 9.65, 20.726], [9.153, 4.399, 20.726], [2.153, 3.146, 22.312], [5.653, 1.671, 20.934], [3.198, 4.634, 15.22], [0.292, 2.863, 12.14], [9.151, 1.674, 20.93], [7.402, 0.557, 21.223], [0.501, 5.511, 19.122], [3.58, 0.364, 15.731], [8.789, 10.169, 14.158], [2.149, 8.39, 22.305], [3.759, 3.052, 18.769], [5.423, 4.297, 18.583], [0.399, 5.809, 21.204], [7.405, 4.432, 22.684], [9.144, 9.649, 20.729], [9.253, 4.643, 18.446], [2.068, 9.47, 18.524], [0.401, 7.238, 22.732], [0.143, 9.125, 13.446], [0.396, 8.427, 18.459], [6.614, 3.827, 15.43], [7.254, 5.934, 15.323], [2.916, 2.905, 16.313], [4.976, 7.873, 12.283], [2.746, 9.439, 15.37], [8.402, 3.27, 17.235], [3.812, 8.236, 18.933], [0.79, 1.565, 18.322], [6.443, 7.295, 15.84], [5.888, 8.378, 14.659], [4.983, 4.955, 16.669], [7.608, 5.387, 10.572], [9.955, 5.866, 13.432], [9.417, 4.463, 13.817], [8.964, 1.172, 14.61]]}, "structure_after_r2SCAN": {"cell_angstrom": [10.5, 10.5, 28.0], "elements": "O O Si O Si O O O O O Si Si O O O O O O O Si O O Si O O O O O Si O O O O Si O Si O Si O O Si O O O Si O O O Si O Si Si Si Si Si O O O O O O O O O Si Si Si Si O Si O Si O O O Hf O O O O O O O Hf Hf O O O O O Hf Hf O O O O O O Hf Hf O O Hf O Hf O O Hf Hf O Hf Hf O O Hf O Hf O O Hf O O O O O O Hf O Hf O O Hf O O O Hf O Hf Hf O O Hf Hf O Y O Y O O O Be O O Be Be O O Be Be O Be", "tags": "11101100100001111100010011001010101110101001101101000000001100000111111121221212111222211121221111211111122112211222122221212222112211121122211211111111111111111", "positions_angstrom": [[3.412, 3.639, 11.782], [10.404, 4.832, 9.701], [1.46, 0.682, 9.39], [2.556, 7.418, 8.719], [10.184, 1.649, 11.216], [4.844, 1.466, 12.256], [2.048, 0.667, 7.892], [3.734, 3.728, 5.958], [3.893, 6.51, 14.46], [0.396, 8.59, 7.674], [4.088, 7.032, 8.369], [5.14, 9.681, 6.84], [4.251, 5.845, 7.281], [-0.008, 0.296, 12.0], [4.362, 9.985, 10.538], [5.824, 10.573, 16.827], [0.233, 7.41, 9.985], [8.58, 6.292, 11.002], [7.866, 5.01, 7.569], [4.957, 4.532, 6.643], [5.914, 10.472, 8.041], [8.323, 10.453, 9.147], [1.022, 4.642, 8.532], [4.654, 8.32, 7.579], [6.47, 1.06, 10.313], [6.574, 8.801, 10.241], [7.579, 8.41, 7.87], [7.849, 2.363, 8.309], [-0.056, 3.488, 13.557], [9.134, 9.117, 5.798], [8.618, 2.018, 10.982], [1.551, 3.405, 7.62], [6.985, 4.264, 9.923], [1.189, 8.236, 9.022], [7.334, 1.633, 15.076], [10.166, 6.11, 10.742], [2.999, 8.872, 13.881], [7.139, 3.821, 8.389], [0.31, 6.136, 12.213], [9.204, 5.132, 5.426], [3.048, 3.12, 10.287], [6.347, 9.361, 5.764], [3.873, 10.435, 6.166], [2.398, 4.429, 9.542], [4.285, 7.952, 13.753], [7.524, 7.031, 5.683], [7.785, 8.182, 15.962], [2.196, 1.712, 10.424], [2.306, 0.413, 6.308], [1.515, 9.619, 9.817], [7.704, 5.474, 6.021], [7.001, 9.549, 8.864], [0.225, 5.644, 5.814], [2.143, 3.384, 6.078], [7.676, 8.526, 6.245], [5.615, 3.677, 7.86], [6.231, 4.824, 5.614], [2.024, 1.841, 5.575], [4.757, 7.112, 9.835], [0.016, 1.4, 9.592], [0.423, 7.21, 5.358], [0.58, 5.734, 7.408], [1.295, 9.807, 5.643], [1.266, 4.502, 5.249], [0.193, 8.676, 6.083], [5.061, 8.484, 10.73], [8.504, 6.765, 15.522], [7.896, 1.426, 9.664], [9.462, 7.133, 14.254], [4.933, 1.05, 10.673], [4.374, 2.301, 9.76], [3.872, 2.572, 12.93], [8.918, 7.002, 20.741], [0.261, 3.143, 18.107], [7.169, 9.755, 22.514], [5.421, 8.466, 22.134], [3.846, 0.323, 18.808], [1.923, 4.482, 20.551], [7.265, 8.468, 18.73], [3.672, 2.072, 22.573], [1.008, 10.137, 14.907], [4.596, 3.495, 14.099], [10.087, 2.121, 14.468], [8.925, 3.223, 22.139], [0.17, 0.638, 21.04], [5.426, 4.474, 20.554], [0.174, 2.072, 22.568], [8.578, 10.524, 16.741], [2.15, 5.559, 16.703], [5.659, 2.71, 17.178], [8.919, 8.467, 22.133], [8.954, 9.456, 18.485], [3.666, 9.756, 22.508], [7.17, 7.314, 22.561], [2.452, 8.64, 16.572], [1.707, 0.966, 17.35], [3.669, 5.702, 18.861], [9.184, 5.992, 16.733], [7.17, 5.883, 21.034], [7.402, 1.566, 17.282], [5.375, 7.725, 16.973], [2.561, 1.846, 13.479], [5.481, 9.251, 18.478], [7.262, 0.619, 18.988], [3.901, 1.521, 17.205], [3.668, 7.316, 22.56], [3.67, 4.511, 22.506], [1.86, 4.372, 18.389], [1.627, 1.516, 15.147], [0.166, 9.757, 22.505], [3.669, 5.885, 21.034], [3.54, 7.055, 17.203], [7.101, 5.219, 18.802], [7.174, 2.07, 22.575], [3.671, 0.638, 21.046], [0.172, 4.513, 22.502], [7.078, 9.914, 15.216], [5.424, 9.725, 20.556], [1.921, 7.004, 20.736], [5.425, 3.22, 22.141], [1.923, 1.752, 20.752], [1.299, 4.11, 14.228], [5.42, 6.998, 20.744], [-0.024, 0.508, 18.963], [1.918, 9.728, 20.55], [8.923, 4.477, 20.551], [1.923, 3.224, 22.137], [5.424, 1.749, 20.759], [3.036, 4.703, 15.093], [0.216, 2.961, 12.041], [8.921, 1.753, 20.755], [7.172, 0.635, 21.047], [0.283, 5.584, 18.943], [3.379, 0.446, 15.587], [8.609, 10.252, 13.99], [1.919, 8.468, 22.13], [3.542, 3.129, 18.621], [5.195, 4.376, 18.421], [0.17, 5.887, 21.029], [7.175, 4.511, 22.509], [8.914, 9.728, 20.554], [9.033, 4.73, 18.271], [1.843, 9.554, 18.352], [0.171, 7.317, 22.556], [-0.014, 9.195, 13.343], [0.174, 8.515, 18.297], [6.487, 3.931, 15.308], [7.04, 6.061, 15.158], [2.747, 2.985, 16.173], [4.832, 7.912, 12.212], [2.541, 9.545, 15.222], [8.188, 3.369, 17.042], [3.576, 8.316, 18.773], [0.567, 1.646, 18.142], [6.247, 7.418, 15.704], [5.676, 8.491, 14.546], [4.786, 5.038, 16.514], [7.585, 5.368, 10.575], [9.791, 5.925, 13.333], [9.219, 4.529, 13.691], [8.764, 1.252, 14.444]]}, "run_times": ["melt and quench of 2 cells with the learned potential PET-MAD, 64 runs (161 atoms): 2,073 to 7,025 s each on 4 vCPUs (AMD EPYC, Intel Xeon).", "r²SCAN relaxation, 128 runs (161 atoms): 112 to 794 s each on 16 vCPUs (AMD EPYC, Intel Xeon).", "HSE06 single point, 4 runs (161 atoms): 350 to 705 s each on 16 vCPUs (AMD EPYC, Intel Xeon)."]}